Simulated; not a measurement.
{"formula": "Tl2MgSnS4", "space_group": "I-42m", "property": "relaxed structure and formation energy", "method": {"name": "r²SCAN+rVV10", "program": "our DFT code"}, "notes": ["A learned potential took the relaxation's first steps, and DFT finished it. No distortion of lower symmetry was looked for, except any that an order of spins or orbitals brings, so the crystal may be unstable against one.", "The values with spin–orbit coupling rest on a further run, with no atom moved. All the others leave it out. In our tests on six compounds, our DFT code and VASP differed by 0.01 eV per atom on average in the coupling's effect on the formation energy.", "The hull is built from a list of measured and predicted phases of these elements, in the same method. Most of those were relaxed by a learned potential and then loosely by DFT, which in a few left the potential's cell as it was.", "Without spin–orbit coupling, which lowers free atoms of Tl, Pb, Bi and Po, the cohesive energy is too high.", "Our list of phases has no other structure of this formula, so none was compared.", "Without spin–orbit coupling, a narrow gap in r²SCAN+rVV10 of a compound of Sb, Te, Hg or Tl can be too wide as well as too narrow.", "With spin–orbit coupling a gap in r²SCAN+rVV10 is usually too narrow, so it needn't be nearer the real one than the gap without."], "structure": {"cell": {"a": 7.811, "c": 6.534}, "sites": [["Tl", "4c", 0, 0.5, 0], ["Mg", "2a", 0, 0, 0], ["Sn", "2b", 0, 0, 0.5], ["S", "8i", 0.1655, 0.1655, 0.2586]], "relaxed_in": "r²SCAN+rVV10", "before_relaxation": {"source": "a calculated one, made by putting other elements into a structure from the Materials Project or the Crystallography Open Database and relaxing it with the learned potential PET-OMat", "space_group": "I-42m", "cell": {"a": 7.973, "c": 6.653}, "sites": [["Tl", "4c", 0, 0.5, 0], ["Mg", "2a", 0, 0, 0], ["Sn", "2b", 0, 0, 0.5], ["S", "8i", 0.1626, 0.1626, 0.2591]]}}, "values": {"formation_energy_eV_per_atom": -0.784, "energy_above_hull_meV_per_atom": 30, "cohesive_energy_eV_per_atom": 3.57, "band_gap_eV": 1.11, "gap_is_direct": true, "least_direct_gap_eV": 1.11, "density_g_per_cm3": 5.66, "volume_Å3_per_atom": 24.92, "magnetic_order": "none", "formation_energy_with_spin_orbit_eV_per_atom": -0.744, "band_gap_with_spin_orbit_eV": 0.89, "least_direct_gap_with_spin_orbit_eV": 0.89, "dimensions_of_bonding": 3, "is_polar": false, "nearest_neighbours_Å": {"Sn–S": 2.41, "Mg–S": 2.49, "Tl–Tl": 3.27}, "neighbours": {"Tl": "2 Tl at 3.27 Å and 8 S (4 at 3.31 and 4 at 3.37 Å) [TlS₈ square antiprism]", "Mg": "4 S at 2.49 Å [MgS₄ tetrahedron, angles 95 to 117°]", "Sn": "4 S at 2.41 Å [SnS₄ tetrahedron, angles 98 to 115°]", "S": "1 Sn at 2.41 Å, 1 Mg at 2.49 Å and 4 Tl (2 at 3.31 and 2 at 3.37 Å)"}, "shortest_distances_of_other_pairs_Å": {"Mg–Sn": 3.27, "Tl–Mg": 3.91, "Tl–Sn": 3.91}, "lowest_mixture_of_other_formulas": [{"formula": "Tl2SnS3", "space_group": "Pnma", "share_of_atoms": 0.75, "formation_energy_eV_per_atom": -0.519, "structure_is_from": "our own calculations"}, {"formula": "MgS", "space_group": "Fm-3m", "share_of_atoms": 0.25, "formation_energy_eV_per_atom": -1.699, "structure_is_from": "the Materials Project"}], "energy_above_that_mixture_meV_per_atom": 30}, "notes_on_the_results": {"notes": ["Through its 8 S, Tl shares faces with 2 Tl, edges with 4 Tl, 2 Mg and 2 Sn, and corners with 8 Tl, 4 Mg and 4 Sn. Through its 4 S, Mg shares edges with 4 Tl and 2 Sn, and corners with 8 Tl. Through its 4 S, Sn shares edges with 4 Tl and 2 Mg, and corners with 8 Tl.", "The formation energy is relative to hcp Tl, hcp Mg, grey Sn and orthorhombic S₈.", "The Tl₂SnS₃ in the mixture lies 18 meV per atom below a measured form, which is in space group C2/m (COD 1540278).", "No moments survive from a start with parallel spins.", "The band gap is direct, at the zone-boundary point k = (1, 0, 0). Here k is in the reciprocal axes of the conventional cell."], "on_the_method": {"known_error": "On compounds with a large volume per atom in our tests, it missed measured formation enthalpies by 0.06 eV per atom and volumes by 1.7% on average. Its competing phases and elements may have used any of our builds. Put on one zero, their energies agreed within 0.13 meV per atom in nine of ten, but about one magnetic run in fifty ended in another state."}}, "run_times": {"relaxation_and_ground_state": ["The learned potential PET-MAD, first guess at the structure, which DFT may not use (8 atoms): 11 s on 4 vCPUs (Intel Xeon).", "Our DFT code, r²SCAN+rVV10 single point, 2 runs (8 atoms): 4 s (3×3×3 k-mesh) and 11 s (45 k-points, spin-polarised) on 4 vCPUs.", "Our DFT code, r²SCAN+rVV10 relaxation (8 atoms, 45 k-points, 6 steps): 14 s on 4 vCPUs (Intel Xeon).", "Our DFT code, r²SCAN+rVV10 relaxation (8 atoms, 192 k-points, 4 steps): 5 s on 16 vCPUs (AMD EPYC).", "Our DFT code, r²SCAN+rVV10 single point with band energies, 2 runs (8 atoms, 45 k-points): 6 s (bands at 36 k-points) and 6 s (bands at 3 k-points) on 4 vCPUs.", "Our DFT code, r²SCAN+rVV10+SOC single point with band energies (8 atoms, 3×3×3 k-mesh, bands at 8 k-points): 8 s on 4 vCPUs (AMD EPYC).", "Our DFT code, r²SCAN+rVV10+SOC single point with band energies (8 atoms, 3×3×3 k-mesh, with a search for the band edges over many further k-points): 10 s on 16 vCPUs (Intel Xeon).", "Together these used 8.0 vCPU-minutes."]}}